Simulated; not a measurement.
{"formula": "K2NaRuF6", "space_group": "P2_1/c", "property": "magnetic ground state among collinear orders", "method": {"name": "r²SCAN", "program": "dft", "known_error": "On insulators without a U in our tests, it told rightly whether a magnet has a net moment or is an antiferromagnet in 124 of 135, missed measured ordered moments by 0.4 μB on average, and gave an order to 9 of 22 that really have none. Its competing phases and elements may have used any of our builds. Put on one zero, their energies agreed within 0.13 meV per atom in nine of ten, but about one magnetic run in fifty ended in another state."}, "notes": ["The moments are spins alone, and a site's is that within a sphere whose radius is about 0.4 of its atom's shortest bond. That holds only a third to three quarters of a 4d or 5d ion's spin.", "A label such as F2 counts that element's sites, in the structure's order."], "caution": "Some of these results are doubtful; see the notes after them.", "values": {"magnetic_order": "antiferromagnetic", "kind_of_order_is_decided_in_this_method": false, "net_moment_μB_per_formula_unit": 0.0, "site_moments_μB": {"Ru": [0.63, -0.63], "F2": [0.03, -0.03], "F3": [0.03, -0.03]}, "list_of_orders": [{"order": "the ground state's order (spins opposed in all of the Ru–Ru pairs at 5.85 Å and half at 5.94 Å)", "energy_meV_per_magnetic_atom": -0.4}, {"order": "spins opposed in half of the Ru–Ru pairs at 5.85 Å and half at 5.94 Å", "energy_meV_per_magnetic_atom": -0.2}, {"order": "parallel spins", "energy_meV_per_magnetic_atom": 0}, {"order": "spins opposed in none of the Ru–Ru pairs at 5.85 Å and half at 5.94 Å", "energy_meV_per_magnetic_atom": 0.0}]}, "structure": {"cell": {"a": 5.848, "b": 5.846, "c": 10.353, "beta": 124.48}, "sites": [["K", "4e", 0.2498, 0.0116, 0.75], ["Na", "2a", 0, 0, 0], ["Ru", "2d", 0.5, 0, 0.5], ["F", "4e", 0.242, 0.0016, 0.2608], ["F", "4e", 0.2346, 0.6964, 0.0096], ["F", "4e", 0.3135, 0.2248, 0.0096]], "relaxed_in": "r²SCAN", "starting_structure": "a calculated one from the Open Quantum Materials Database"}, "ground_state": {"method": "r²SCAN", "program": "dft", "energy_above_hull_meV_per_atom": 0}, "notes_on_the_results": {"notes": ["By their coarse meshes of k-points, the list's energies can be several meV off.", "The lowest orders that were compared lie within 1 meV per magnetic atom of each other, so in this method the crystal would order only below about 10 K, if at all, unless other pairs of spins couple more strongly.", "The magnetic order is undecided, since the lowest states are too close to rank with confidence. One of them has a net moment of 1.0 μB per formula unit, and the values are for another. Spins are opposed in all of the Ru–Ru pairs at 5.85 Å and in half at 5.94 Å. The spins form alternating (1 1 −1) layers, 4.1 Å apart.", "This is the lowest state found from nine collinear starts. The list's distances and energies, per Ru, are from rougher runs with fewer k-points, on the structure relaxed from parallel spins. With the full k-points, and relaxed only where that promised a gain, this state lies 0.4 meV per Ru below parallel spins. Relaxing this order promised next to no gain, so its structure is the one to which the parallel start relaxed. The gap depends on the order: in r²SCAN and on the same k-points, another state, with a net moment of 1.0 μB per formula unit, has a gap that is 0.06 eV narrower. The list leaves out further states, from 0.0 up.", "Without a U, the gap in r²SCAN of a compound with moments on an open d shell can be several times too narrow.", "The ground state leaves out spin–orbit coupling, which is strong on Ru, and can change or remove the moments, and with them the order and any gap."]}}